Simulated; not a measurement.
{"film": "amorphous In–Zn oxide (In:Zn = 1:3)", "defect": "one added F", "series": "Added F atoms in amorphous In–Zn oxide (In:Zn = 1:3), from site to site", "method": "Plane-wave PAW DFT in our DFT code, at the one k-point (¼, ¼, ¼) and at the film's own fixed lattice. r²SCAN found the structures, with the middle of a smooth cutoff at 330 eV in the searches and then at 540 eV. HSE06, DD-PBE0 and HISS are single points at those structures, at 510 eV. DD-PBE0 has 1/ε∞ = 0.252 of exact exchange, by the film's calculated ε∞, and HISS is a double range-separated hybrid. An even number of electrons was relaxed without spin, and then tested for a lower magnetic state in r²SCAN, but not in the hybrids. \"HSE06, relaxed\" is no single point, but has each structure converged again in HSE06. At each charge DFT relaxed starting structures about the site. Where a first round of those gave a form of the wanted sort, with an even number of electrons, a learned potential proposed more. The lowest form of that sort was taken, which needn't be the lowest in the cell. Where hops were searched, it then settled, step by step, into any lower minimum that it reaches with its charge kept, either over less than 0.2 eV or, if that minimum is no hop away, by a way no higher than its lowest hop. The film wasn't annealed about it. Only the ion F⁻ was searched, between the film's atoms or in the place of an O that it pushes out. The first starts lay within about 3.5 Å of the chosen O, and were followed wherever they relaxed to. A formation energy has the Fermi level at the same method's conduction edge, counts F from ½F₂ at rest, and has Kumagai and Oba's correction for a charge's images. The edges are from a 2×2×2 mesh through Γ. Electrons that spread over more than a quarter of the atoms are the band's, and give no value. Atoms' charges and spins, lengths and harmonic wavenumbers are r²SCAN's, the last with all but the defect's own atoms held. A free energy adds the ideal gases, those atoms' modes and an O₂'s spin states, less the chosen O's three modes for each O of the film that those atoms include or replace, and no other change in the film's vibrations or edges. To see whether the glass itself had relaxed, each of r²SCAN's forms was undone and relaxed, which can miss a gain. A form one hop away wasn't, and may include one. It's the end of a hop that was recorded, and others may end lower. In, Ga and Zn count as bonded to O, F or N within 2.65, 2.35 and 2.5 Å, and to Cl within 0.35 more. Two anions are bonded within 2.1 Å, or 2.3 with Cl. A metal's count of O leaves out an added O₂. Its bond to O is broken or made if it passes that length by 0.15 Å on both sides. Coordinates are in Å from the middle of the defect's anions, or from the O that has most of a lone hole, as are a form's distances to the chosen site and to other forms. The film's change leaves out any atom that is added or taken out, with its bonds.", "film's_making": "The film is modelled by 7 cubic, periodic and stoichiometric cells of 153 atoms, with no surface and no hydrogen of their own. A learned potential cooled each from a melt, at 30 K/ps from 1,900 to 700 K, at no pressure. Most compositions were cooled more slowly, but those like this one then tend to crystallise. 3 more of this film's cells were dropped for beginning to crystallise. r²SCAN relaxed the cells to zero pressure, though a cube keeps a shear stress of about 1 GPa, and aged them: it put a vacancy (neutral, and +2) or a proton at each O, or a hydride beside each metal atom, relaxed, undid that and relaxed again, and kept any form that was over 0.04 eV lower with no O–O or metal–metal bond. A wider search can still find lower ones. A sputtered or ALD film isn't made so, and its structure may differ.", "known_errors": "At 30 sites of ten such defects in three compositions, r²SCAN's search was repeated with up to twice the starts and other random shakes. Of their 55 forms, 51 kept their energy within 0.05 eV. The other four differed by 0.3 to 0.5 eV (20 to 35% of r²SCAN's mean gap), two each way, so a search can miss a lower form. In cells four times as large, relaxed again in r²SCAN at the lower cutoff and with no new search, 55 formation energies moved by 0.13 eV, and 39 levels by 0.12 (root mean squares; both about 9% of that gap). Those of charged added O, of two holes and of two trapped electrons moved by up to 0.5. At the same structures, 16 r²SCAN levels differed in VASP by 0.04 eV, and 47 formation energies by 0.08 (root mean squares; 3 and 6% of that gap).", "lab_check": "No energy or level of this defect in an amorphous film was compared with a measurement, so those and their trends with composition are unchecked. In crystals, the enthalpies of making ZnF₂ and GaF₃ from their metals' oxides and F₂, with O₂ given off, were compared with measured ones, at 298 K and with r²SCAN's harmonic modes. HSE06's were 2.5% off (0.05 eV for each F; a root mean square), within our bar of 0.2 eV, r²SCAN's and DD-PBE0's 3%, and HISS's 6%. HSE06's gap of amorphous InGaZnO₄ is 21% under measured ones, and DD-PBE0's and HISS's are 8 to 9% over.", "cell": {"atoms": "In18 Zn54 O81", "side_Å": 12.4, "film's_density_g/cm³": 6.03}, "site": "cell 5, site 72, an O that was chosen at random, apart from its cell's others", "cell's_gap_eV": {"r²SCAN": 1.01, "HSE06": 2.14, "DD-PBE0": 2.84, "HISS": 3.02, "HSE06, relaxed": 2.17}, "calculated_static_permittivity_in_the_correction": 13.3, "charges": [{"charge": "−1", "starting_structures": "45", "it_is": "a fluoride ion", "its_anions": [{"atom": "F", "its_metals_(and_how_many_O_each_has)": "In at 2.15 Å (4 O), Zn at 2.16 Å (4 O), Zn at 2.24 Å (4 O)", "Bader_charge_e": -0.8}], "from_the_chosen_site_Å": 4.42, "film's_change": {"furthest_move": "O by 1.00 Å", "move_over_0.5_Å": "1 O", "bonds_made": "1 Zn–O"}, "atoms_within_3.5_Å_xyz": "F 0.00 0.00 0.00; In 1.60 1.37 0.44; Zn 0.84 -1.75 0.94; Zn -2.12 -0.49 0.51; O -1.07 -2.02 1.24; O 2.61 -0.43 0.29; O -2.09 1.43 1.21; O 0.67 2.70 -0.86; O 0.89 1.41 2.40; O -2.35 -1.10 -1.43; Zn -1.08 2.78 0.11; O 0.77 0.11 -2.93; Zn -0.95 -2.60 -1.41; Zn -1.04 1.14 2.89; O 0.85 -3.19 -0.44; Zn 0.92 2.02 -2.70", "its_own_atoms'_wavenumbers_cm⁻¹": [378, 237, 192], "formation_energy_eV": {"r²SCAN": -2.89, "HSE06": -2.82, "DD-PBE0": -3.15, "HISS": -3.42, "HSE06, relaxed": -2.84}, "of_which_the_images'_correction_in_r²SCAN_eV": 0.1, "to_add_for_a_free_energy_eV": {"against": "1 bar of F₂", "100 °C": 0.32, "250 °C": 0.44}}], "note_on_the_runs": "A run of rough relaxations has up to four, with the time of all and the steps of the longest.", "run_times": ["rough r²SCAN relaxations of a search, in our DFT code, 13 runs (153 to 154 atoms): 62 to 1,475 s each on 4 vCPUs (AMD EPYC, Intel Xeon).", "relaxations with a learned potential, and not DFT (154 atoms): 6 s on one shared H100.", "r²SCAN relaxation and single point, in our DFT code, 2 runs (153 to 154 atoms): 266 to 283 s each on 8 vCPUs (AMD EPYC, Intel Xeon).", "single points in HSE06, DD-PBE0, HISS, with the search for lower states, in our DFT code (154 atoms): 38 s on one H100.", "HSE06 relaxation and single point, in our DFT code (154 atoms): 25 s on one H100.", "r²SCAN force constants by finite differences, in our DFT code, 2 runs (153 to 154 atoms): 135 to 170 s each on 8 vCPUs (AMD EPYC).", "the molecule F₂ in each method, with its modes, in our DFT code (2 atoms): 129 s on 8 vCPUs (AMD EPYC).", "rough r²SCAN relaxations of a search, in our DFT code (153 atoms): 53 s on 8 vCPUs (AMD EPYC).", "single points in HSE06, DD-PBE0, HISS, with the search for lower states, in our DFT code (153 atoms): 40 s on one H200.", "HSE06 relaxation and single point, in our DFT code (153 atoms): 17 s on one H200.", "single points in r²SCAN, HSE06, DD-PBE0, HISS, with the search for lower states, in our DFT code (153 atoms): 93 s on one H200.", "single points in HSE06, with the search for lower states, in our DFT code (153 atoms): 32 s on one H200."]}